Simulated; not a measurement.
{"formula": "Ti3Ge", "space_group": "I-4", "property": "vacancy", "of": {"defect": "Ti vacancy", "site": ["Ti", "8g", 0.1843, 0.7172, 0.4933], "charge": 0}, "method": {"name": "r²SCAN supercell, relaxed in a fixed cell", "program": "dft", "known_error": "In 25 pure metals the vacancy's energy was 0.3 eV from the measured one on average and up to 1.1 eV off; no alloy or metallic compound was checked, and of magnetic compounds only two oxides, whose O vacancies were 0.3 and 0.9 eV too high."}, "notes": ["Those differ slightly, which adds to the error of any difference between the runs, and can by itself fail a check.", "It is in an antiferromagnetic supercell of 48 atoms that repeats every 10.2 Å.", "An element's sites are numbered in the order in which the structure lists them.", "The remaining notes are on the crystal's structure and ground state.", "A real form can lie above another if it is made at high pressure or temperature. DFT can also misrank two forms, as r²SCAN puts rutile above anatase, and hcp Co above bcc."], "caution": "Some of these results are doubtful; see the notes after them.", "values": {"formation_energy_with_its_atom_put_in_its_element_eV": 2.59, "the_same_with_no_atom_moved_eV": 2.81, "element_as": "ω-Ti (space group P6/mmm, lower in r²SCAN than its usual form)", "change_of_net_moment_muB": 3.2}, "structure": {"cell": {"a": 10.205, "c": 5.143}, "sites": [["Ti", "8g", 0.0281, 0.1449, 0.2312], ["Ti", "8g", 0.0833, 0.6073, 0.0357], ["Ti", "8g", 0.1843, 0.7172, 0.4933], ["Ge", "8g", 0.037, 0.2081, 0.7262]], "relaxed_in": "r²SCAN", "starting_structure": "a calculated one from the Materials Project"}, "ground_state": {"method": "r²SCAN", "program": "dft", "energy_above_hull_meV_per_atom": 16, "magnetic_order": "antiferromagnetic", "kind_of_order_is_decided_in_this_method": false}, "notes_on_the_results": {"notes": ["Of the sites that DFT relaxed, the cheapest is Ti3.", "Relaxing moves the nearest atoms: 3 Ge by between 0.11 Å inwards and 0.02 Å outwards; 7 Ti by between 0.07 Å inwards and 0.19 Å outwards.", "A learned potential (PET-OMat) gave DFT its first guesses. It also pushed the atoms around this vacancy to look for other minima, and the lowest that it reached in that way led DFT to the same energy as another starting structure. Also relaxed: Ti1, 0.18 eV higher (its largest move is Ti's 0.23 Å); Ti2 from its first guess, 0.31 eV higher (its largest move is Ti's 0.22 Å); Ti2 from a pushed guess, 0.38 eV higher (its largest move is Ti's 1.38 Å and its shortest new contact is Ge–Ti at 3.03 Å). That comparison is only on the relaxation's coarser k-points.", "The crystal lies above a mixture that has elemental Ti, so Ti's chemical potential in it may be above the element's, which would raise the energy by as much.", "The remaining notes are on the crystal's structure and ground state.", "Another structure of this formula, one built by analogy in space group P4_2/n, lies 10 meV per atom below the crystal.", "The magnetic order is undecided, since the lowest states are too close to rank with confidence. DFT often gives a metal weak moments that the real one lacks, so this one's may not be real."]}, "run_times": {"this_property": ["The learned potential PET-OMat, relaxations of a supercell with a vacancy (47 atoms, 3 defect positions): 27 s on 16 vCPUs (Intel Xeon).", "r²SCAN relaxation in a fixed cell, 4 runs (3×3×3 k-mesh, spin-polarised): from 4.6 min (47 atoms, 5 steps) to 6.8 min (48 atoms, 4 steps) on 16 vCPUs (AMD EPYC), summing to 23 min.", "r²SCAN relaxation in a fixed cell (47 atoms, 3×3×3 k-mesh, spin-polarised, 5 steps): 22 min on 16 vCPUs (AMD EPYC).", "r²SCAN relaxation in a fixed cell (47 atoms, 3×3×3 k-mesh, spin-polarised, 14 steps): 2.6 h on 32 vCPUs (AMD EPYC).", "r²SCAN relaxation in a fixed cell, with its SCF unconverged (47 atoms, 3×3×3 k-mesh, spin-polarised, 8 steps): 60 min on 16 vCPUs (AMD EPYC).", "r²SCAN single point, 5 runs (spin-polarised): from 33 s (16 atoms, 81 k-points) to 5.0 min (16 atoms, 600 k-points) on 16 vCPUs (AMD EPYC), summing to 16 min.", "r²SCAN single point (47 atoms, 200 k-points, spin-polarised): 11 min on 32 vCPUs (AMD EPYC).", "Together these used 120 vCPU-hours.", "Its runs, timed or not, include those on the perfect crystal, but not any shared ones behind its element's energy."]}}